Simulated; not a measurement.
{"formula": "Ni2CrTe3", "space_group": "P2_1/m", "property": "magnetic ground state among collinear orders", "method": {"name": "r²SCAN+rVV10", "program": "dft", "known_error": "On metals of V to Ni other than oxides and halides in our tests, it told rightly whether a magnet has a net moment or is an antiferromagnet in 82 of 96, made strong magnets' net moments 14% too large on average, and gave moments to 13 of 22 that have no magnetic order. Its competing phases and elements may have used any of our builds. Put on one zero, their energies agreed within 0.13 meV per atom in nine of ten, but about one magnetic run in fifty ended in another state."}, "notes": ["The moments are spins alone, and a site's is that within a sphere whose radius is about 0.4 of its atom's shortest bond.", "A label such as Ni1 counts that element's sites, in the structure's order.", "The values with spin–orbit coupling rest on a further run, with no atom moved and the spins started along c. All the others leave it out.", "Plain r²SCAN's moments in the antiferromagnetic metals that we tested were about right where the measured ones are large, but 1 to 2 μB too high where those are about 2 μB or less. Plain r²SCAN also gives moments, small or large, to many metals that have no magnetic order."], "caution": "Some of these results are doubtful; see the notes after them.", "values": {"magnetic_order": "antiferromagnetic", "kind_of_order_is_decided_in_this_method": true, "net_moment_μB_per_formula_unit": 0.0, "site_moments_μB": {"Ni1": [0.44, -0.44], "Ni2": [0.7, -0.7], "Cr": [2.94, -2.94], "Te1": [0.12, -0.12], "Te2": [0.09, -0.09], "Te3": [0.15, -0.15]}, "with_spin_orbit": {"sizes_of_spin_moments_μB": {"Ni": {"from": 0.44, "to": 0.71}, "Cr": 2.94, "Te": 0.12}}, "without_it_on_the_same_k_points": {"sizes_of_spin_moments_μB": {"Ni": {"from": 0.46, "to": 0.71}, "Cr": 2.93, "Te": 0.12}}, "list_of_orders": [{"order": "the ground state's order (spins opposed in none of the Cr–Cr pairs at 3.72 Å, none at 4.77 Å, none at 6.51 Å and all at 6.96 Å)", "energy_meV_per_magnetic_atom": -10.9}, {"order": "spins opposed in none of the Cr–Cr pairs at 3.72 Å, none at 4.77 Å, all at 6.51 Å and all at 6.96 Å (0.4 μB on Ni)", "energy_meV_per_magnetic_atom": -4.3}, {"order": "parallel spins on Cr with Ni1 and Ni2 opposed", "energy_meV_per_magnetic_atom": 0}, {"order": "spins opposed in none of the Cr–Cr pairs at 3.72 Å, none at 4.77 Å, all at 6.51 Å and none at 6.96 Å (0.4 μB on Ni)", "energy_meV_per_magnetic_atom": 2.0}, {"order": "spins opposed in all of the Cr–Cr pairs at 3.72 Å, half at 4.77 Å, half at 6.51 Å and half at 6.96 Å (0.2 μB on only half of the Ni)", "energy_meV_per_magnetic_atom": 48}]}, "structure": {"cell": {"a": 7.341, "b": 3.743, "c": 10.023, "beta": 106.15}, "sites": [["Ni", "2e", 0.0428, 0.25, 0.428], ["Ni", "2e", 0.5877, 0.25, 0.0855], ["Cr", "2e", 0.2122, 0.25, 0.7038], ["Te", "2e", 0.5801, 0.25, 0.8311], ["Te", "2e", 0.7256, 0.25, 0.493], ["Te", "2e", 0.945, 0.25, 0.1704]], "relaxed_in": "r²SCAN+rVV10", "starting_structure": "a calculated one from the Alexandria database"}, "ground_state": {"method": "r²SCAN+rVV10", "program": "dft", "energy_above_hull_meV_per_atom": 54}, "notes_on_the_results": {"notes": ["By their coarse meshes of k-points, the list's energies can be several meV off.", "Spins are parallel out to 2.62 Å, and opposed in all of the Cr–Ni2 pairs at 2.90 Å and in none of the Cr–Cr pairs at 3.74 Å. That leaves out the Ni atoms with smaller moments.", "This is the lowest state found from 35 collinear starts. The list's distances and energies, per magnetic atom, are from rougher runs with fewer k-points, on the structure relaxed from parallel spins. With the two compared states relaxed and with the full k-points, this state lies 12.5 meV per magnetic atom below the state whose large Cr spins are parallel. The list leaves out further states, from +3.5 up. The atoms that count as magnetic here are half of the Ni and all of the Cr."]}}